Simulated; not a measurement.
{"material": "AlN with compensating vacancies on 2.08% of the cation sites and compensating vacancies on 2.08% of the N sites, stress-free", "wanted": "its permittivity, stiffness and piezoelectric constants", "series": ["Wurtzites with 1 anion vacancy and 1 cation vacancy, in a cell of 48 formula units, stress-free: the host changes", "AlN with n anion vacancies and n cation vacancies, in a cell of 48 formula units, stress-free: the number n changes"], "method": "Plane-wave PAW DFT in our DFT code, at 0 K, in a neutral periodic cell of 48 formula units, Al47N47, with a smooth cutoff centred at 570 eV (510 in HSE06). Structures were searched with the learned potential PET-MAD, and relaxed on the forces of r²SCAN+rVV10. Vacancies and guest anions are on the lowest sites that a search of the stress-free phase found. The cell's a and c are relaxed, and it keeps its hexagonal shape. Values in r²SCAN, PBEsol, LDA and HSE06 are each relaxed again in that functional, on its own lattice. Gaps are between the last filled and the first empty level on four k-points that include Γ, after a search for lower electronic states. Optical permittivities and Born charges are by perturbation theory, on k-points that our DFT code refines. The ions' harmonic response, the stiffness and the Berry phases are by finite differences on the k-point (¼, ¼, ¼), and in HSE06 on those four points.", "definitions": "Permittivities are relative and at fixed strain, stiffnesses are at fixed field, and piezoelectric constants are the proper ones. All are those of one domain, with no part from moving walls, hopping defects or a change of phase. Axis 3 is c, from a cation to the anion that it bonds along c, and the tensors are averaged about it. d33f = e33/C33 and e31f = e31 − e33·C13/C33 are a clamped film's, kt² = e33²/(e33² + ε₀·ε33·C33), and the sound speed is the longitudinal one at open circuit. The effective polar frequency is that at which one vibration with all the Born charges' strength would give the ions' part of the permittivity. The shifts are means along axis 3, for a field or a strain along it, and linearity is tested only there. Coordinations are Hoppe's effective ones.", "known_errors": ["Mean errors of r²SCAN+rVV10 against measurements at room temperature, with marks that were set beforehand: undoped wurtzites' stiffness, 5% on 15 values (mark 10%); undoped wurtzites' piezoelectric constants, 17% on 6 values (mark 20%); undoped wurtzites' static permittivity, 8% on 5 values (mark 15%); AlScN's stiffness, 5% on 14 values (mark 10%) and 8% on 6 changes with doping (mark 50%); AlScN's piezoelectric constants e, 10% on 11 values (mark 20%) and 22% on 2 changes with doping (mark 50%); AlScN's piezoelectric constants d, 13% on 7 values (mark 30%); d33 in wurtzite alloys other than AlScN, 57% on 4 values (mark 30%), which misses; their gain in d33, 37% on 6 changes with doping (mark 50%); AlN alloys' coupling, 36% on 7 values (mark 30%) and 65% on 2 changes with doping (mark 50%), which misses; AlN alloys' sound speed, 6% on 5 values (mark 7%) and 20% on 3 changes with doping (mark 50%); AlN alloys' static permittivity, 19% on 8 values (mark 20%); wurtzites' optical permittivity, 12% on 11 values (mark 10%) and 37% on 5 changes with doping (mark 50%), which misses.", "For AlN and its alloys alone, the sizes were off by these amounts: static permittivity −35 to +15% (9 values); constants e −13 to +24% (14 values); constants d −22 to +28% (9 values); coupling −4 to +94% (7 values); stiffness −16 to +14% (19 values); optical permittivity −6 to −3% (3 values).", "Most alloys' measured values are films' or resonators', and laboratories differ by up to about half, so that error may not all be the method's. Strained films, GaN's piezoelectric constants and hosts other than AlN, GaN and ZnO weren't checked against measurements.", "Against denser k-meshes, in three alloys, the semilocal permittivities, stiffnesses and e33 moved by 0.2% at most, and the shears' e by under 2%.", "In 8 polar cells VASP, along our DFT code's patterns of shifts, differed on average by 12.6% in the ions' part of ε33, 1.2% in e33 and 0.3% in C33.", "In 12 nitride alloys, the standard deviation between two or three quasi-random arrangements was 0 to 8% in e33, 1 to 12% in d33f and 0 to 5% in ε33."], "phases": {"wurtzite": {"static_permittivity_33": {"r²SCAN+rVV10": 10.12, "r²SCAN": 10.06, "PBEsol": 10.66, "LDA": 10.35, "HSE06": 9.82}, "static_permittivity_11": {"r²SCAN+rVV10": 7.84, "r²SCAN": 7.83, "PBEsol": 8.4, "LDA": 8.21, "HSE06": 7.74}, "optical_permittivity_33": {"r²SCAN+rVV10": 4.41, "r²SCAN": 4.38, "PBEsol": 4.81, "LDA": 4.71, "HSE06": 4.29}, "optical_permittivity_11": {"r²SCAN+rVV10": 4.28, "r²SCAN": 4.25, "PBEsol": 4.67, "LDA": 4.59, "HSE06": 4.14}, "e33_C_per_m2": {"r²SCAN+rVV10": 1.57, "r²SCAN": 1.51, "PBEsol": 1.62, "LDA": 1.68, "HSE06": 1.56}, "e31_C_per_m2": {"r²SCAN+rVV10": -0.62, "r²SCAN": -0.6, "PBEsol": -0.64, "LDA": -0.65, "HSE06": -0.59}, "e15_C_per_m2": {"r²SCAN+rVV10": -0.3, "r²SCAN": -0.28, "PBEsol": -0.32, "LDA": -0.34, "HSE06": -0.3}, "d33_pm_per_V": {"r²SCAN+rVV10": 6.1, "r²SCAN": 5.8, "PBEsol": 7.0, "LDA": 7.0, "HSE06": 6.1}, "d31_pm_per_V": {"r²SCAN+rVV10": -2.5, "r²SCAN": -2.4, "PBEsol": -2.8, "LDA": -2.8, "HSE06": -2.4}, "d15_pm_per_V": {"r²SCAN+rVV10": -2.7, "r²SCAN": -2.5, "PBEsol": -3.2, "LDA": -3.2, "HSE06": -2.7}, "d33f_pm_per_V": {"r²SCAN+rVV10": 4.6, "r²SCAN": 4.43, "PBEsol": 5.2, "LDA": 5.15, "HSE06": 4.59}, "e31f_C_per_m2": {"r²SCAN+rVV10": -1.1, "r²SCAN": -1.04, "PBEsol": -1.16, "LDA": -1.2, "HSE06": -1.07}, "thickness_coupling_kt2_percent": {"r²SCAN+rVV10": 7.5, "r²SCAN": 7.0, "PBEsol": 8.2, "LDA": 8.6, "HSE06": 7.6}, "C33_GPa": {"r²SCAN+rVV10": 341, "r²SCAN": 342, "PBEsol": 313, "LDA": 327, "HSE06": 339}, "C11_GPa": {"r²SCAN+rVV10": 371, "r²SCAN": 371, "PBEsol": 343, "LDA": 360, "HSE06": 371}, "C12_GPa": {"r²SCAN+rVV10": 134, "r²SCAN": 132, "PBEsol": 130, "LDA": 137, "HSE06": 135}, "C13_GPa": {"r²SCAN+rVV10": 102, "r²SCAN": 100, "PBEsol": 101, "LDA": 106, "HSE06": 104}, "C44_GPa": {"r²SCAN+rVV10": 112, "r²SCAN": 113, "PBEsol": 102, "LDA": 106, "HSE06": 113}, "sound_speed_along_c_km_per_s": {"r²SCAN+rVV10": 10.76, "r²SCAN": 10.76, "PBEsol": 10.38, "LDA": 10.51, "HSE06": 10.73}, "gap_eV": {"r²SCAN+rVV10": 1.47, "r²SCAN": 1.58, "PBEsol": 1.2, "LDA": 1.19, "HSE06": 2.46}, "lattice_constants_A": {"r²SCAN+rVV10": [3.115, 4.978], "r²SCAN": [3.119, 4.985], "PBEsol": [3.125, 4.988], "LDA": [3.1, 4.948], "HSE06": [3.117, 4.974]}, "what_explains_them_in_r²SCAN+rVV10": {"c_over_a": 1.598, "mean_u": 0.388, "least_and_most_buckling_of_a_column_A": [0.07, 0.63], "volume_per_cation_site_A3": 20.92, "density_g_per_cm3": 3.186, "by_element": {"Al": {"coordination": 3.9, "bond_A": 1.885, "bader_charge_e": 2.5, "born_charge_11_33_e": [2.51, 2.67], "shift_against_N_pm_per_MV_per_cm": 0.25, "shift_against_N_pm_per_percent_of_strain": 0.97}, "N": {"coordination": 3.9, "bond_A": 1.885, "bader_charge_e": -2.5, "born_charge_11_33_e": [-2.51, -2.67]}}, "largest_shear_stress_that_the_held_shape_leaves_GPa": 0.3, "vacancies'_and_guest_anions'_sites": [{"what": "cation vacancy", "bonded_sites": ["N", "N", "N", "vacancy"], "nearest_vacancy_A": 1.9}, {"what": "anion vacancy", "bonded_sites": ["Al", "Al", "Al", "vacancy"], "nearest_vacancy_A": 1.9}], "effective_polar_frequency_11_33_per_cm": [668, 559], "ions'_part_of_the_permittivity_33": {"linear": 5.71, "between fields of ±1 MV/cm": 5.72}, "with_the_ions_clamped": {"e33_C_per_m2": -0.38, "C33_GPa": 446}, "ions'_part_of_e33_C_per_m2": {"linear": 1.95, "between strains of ±0.5%": 1.95}}}}, "changes": {"from": "AlN, stress-free", "the wurtzite phase's static permittivity along c": {"r²SCAN+rVV10": 0.97, "r²SCAN": 0.89, "PBEsol": 0.87, "LDA": 0.82, "HSE06": 0.67, "methods_agree_on_the_sign": "yes"}, "the wurtzite phase's e33, in C/m²": {"r²SCAN+rVV10": 0.06, "r²SCAN": 0.05, "PBEsol": 0.03, "LDA": 0.04, "HSE06": 0.03, "methods_agree_on_the_sign": "yes"}, "the wurtzite phase's d33 with its plane clamped, in pm/V": {"r²SCAN+rVV10": 0.68, "r²SCAN": 0.62, "PBEsol": 0.72, "LDA": 0.72, "HSE06": 0.57, "methods_agree_on_the_sign": "yes"}, "the wurtzite phase's thickness coupling kt², in %": {"r²SCAN+rVV10": 0.7, "r²SCAN": 0.6, "PBEsol": 0.6, "LDA": 0.7, "HSE06": 0.5, "methods_agree_on_the_sign": "yes"}, "the wurtzite phase's C33, in GPa": {"r²SCAN+rVV10": -43, "r²SCAN": -42, "PBEsol": -41, "LDA": -44, "HSE06": -42, "methods_agree_on_the_sign": "yes"}}, "r²SCAN+rVV10_structure_of_the_wurtzite_phase": {"cell_A": [[9.345, 0.0, 0.0], [0.0, 10.791, 0.0], [0.0, 0.0, 9.955]], "fractional_positions": {"Al": "0.9984 0.9975 0.0015; 0.1708 0.2186 0.0147; 0.9963 0.1655 0.2536; 0.1670 0.4171 0.2595; 0.9999 0.9986 0.5027; 0.1668 0.2407 0.4990; 0.0010 0.1679 0.7511; 0.1734 0.4201 0.6773; 0.9712 0.5191 0.0151; 0.1721 0.7500 0.0002; 0.0022 0.6714 0.2531; 0.1676 0.9174 0.2513; 0.9913 0.5048 0.4989; 0.1687 0.7523 0.5023; 0.0020 0.6686 0.7507; 0.1681 0.9162 0.7524; 0.3375 0.9944 0.0004; 0.5034 0.2531 0.0002; 0.3391 0.1657 0.2529; 0.5005 0.4163 0.2490; 0.3354 0.9986 0.5020; 0.5031 0.2501 0.5023; 0.3365 0.1666 0.7507; 0.4993 0.4180 0.7534; 0.4963 0.7466 0.9987; 0.3338 0.6679 0.2486; 0.5014 0.9157 0.2507; 0.3428 0.5051 0.4730; 0.5015 0.7520 0.5021; 0.3348 0.6655 0.7541; 0.5018 0.9157 0.7519; 0.6675 0.0004 0.0018; 0.8325 0.2512 0.0024; 0.6668 0.1660 0.2515; 0.8293 0.4158 0.2528; 0.6676 0.0006 0.5018; 0.8328 0.2504 0.5027; 0.6669 0.1675 0.7527; 0.8342 0.4179 0.7519; 0.6566 0.5002 0.9990; 0.8297 0.7539 0.0009; 0.6658 0.6667 0.2503; 0.8333 0.9166 0.2520; 0.6669 0.5006 0.5030; 0.8324 0.7509 0.5019; 0.6671 0.6671 0.7510; 0.8337 0.9176 0.7505", "N": "0.9999 0.0011 0.1921; 0.1666 0.2506 0.1955; 0.9984 0.1651 0.4426; 0.1609 0.4134 0.4611; 0.0011 0.0015 0.6933; 0.1686 0.2486 0.6917; 0.0012 0.1686 0.9432; 0.0010 0.5001 0.1959; 0.1661 0.7522 0.1917; 0.0003 0.6688 0.4419; 0.1667 0.9190 0.4421; 0.0001 0.5021 0.6912; 0.1659 0.7511 0.6912; 0.9992 0.6704 0.9423; 0.1652 0.9203 0.9432; 0.3341 0.0005 0.1915; 0.5016 0.2486 0.1917; 0.3353 0.1657 0.4418; 0.5098 0.4126 0.4416; 0.3345 0.9999 0.6928; 0.5007 0.2487 0.6912; 0.3363 0.1643 0.9422; 0.5128 0.4078 0.9355; 0.3312 0.4991 0.2400; 0.5013 0.7506 0.1908; 0.3347 0.6766 0.4415; 0.5020 0.9184 0.4415; 0.3410 0.5037 0.6781; 0.5030 0.7511 0.6911; 0.3319 0.6802 0.9363; 0.5044 0.9174 0.9423; 0.6681 0.9999 0.1927; 0.8337 0.2505 0.1927; 0.6689 0.1661 0.4421; 0.8328 0.4164 0.4417; 0.6680 0.0010 0.6921; 0.8350 0.2513 0.6936; 0.6705 0.1648 0.9431; 0.8389 0.4173 0.9429; 0.6680 0.5006 0.1902; 0.8342 0.7502 0.1917; 0.6676 0.6668 0.4414; 0.8340 0.9167 0.4425; 0.6702 0.5012 0.6920; 0.8347 0.7509 0.6924; 0.6684 0.6671 0.9419; 0.8336 0.9179 0.9414"}}, "run_times": ["one phase's search with PET-MAD, and its r²SCAN+rVV10 relaxations in our DFT code, 2 runs (94 atoms): 571 to 745 s each on 8 vCPUs (AMD EPYC, Intel Xeon).", "r²SCAN+rVV10 relaxations and responses to fields and strains, for 1 phase, in our DFT code (94 atoms): 707 s on 16 vCPUs (Intel Xeon).", "the phases relaxed again in r²SCAN, in our DFT code, with steps from PET-MAD (94 atoms): 61 s on 8 vCPUs (AMD EPYC).", "r²SCAN relaxations and responses to fields and strains, for 1 phase, in our DFT code (94 atoms): 820 s on 16 vCPUs (Intel Xeon).", "the phases relaxed again in PBEsol, in our DFT code, with steps from PET-MAD (94 atoms): 59 s on 8 vCPUs (Intel Xeon).", "PBEsol relaxations and responses to fields and strains, for 1 phase, in our DFT code (94 atoms): 248 s on 16 vCPUs (AMD EPYC).", "the phases relaxed again in LDA, in our DFT code, with steps from PET-MAD (94 atoms): 45 s on 8 vCPUs (AMD EPYC).", "LDA relaxations and responses to fields and strains, for 1 phase, in our DFT code (94 atoms): 497 s on 16 vCPUs (Intel Xeon).", "HSE06 relaxations and responses to fields and strains, for 1 phase, in our DFT code (94 atoms): 3,381 s on 16 vCPUs (Intel Xeon)."]}